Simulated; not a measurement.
{"formula": "Y2Ge2O7", "space_group": "P4_32_12", "property": "dielectric response", "method": {"name": "r²SCAN perturbation theory, at 0 K", "program": "dft", "known_error": "In our tests against measurements, in r²SCAN, electronic permittivities of main-group and closed-shell compounds were typically 4% too high (65 crystals), and static ones under 20 were 4% off (85, mostly measured at room temperature)."}, "notes": ["The indices and the reflectance, at normal incidence, hold well below the gap and above the vibrations, and the polarisability is by Clausius and Mossotti's relation. A single permittivity is a mean over directions, and the single index and the reflectance follow from the mean electronic permittivity. The principal indices are listed lowest first, and the birefringence is their spread.", "Tensors have x along a and y in the plane of a and b, and a Born tensor is that of the atom at its site's listed position, with a row for each direction of the field. An element's sites are numbered in the structure's order.", "The listed frequencies are harmonic, at Γ and transverse, with each degenerate set given once. Stability away from Γ wasn't calculated.", "The static permittivity is for a cell that keeps its shape, so it leaves out any part from a piezoelectric strain.", "The remaining notes are on the crystal's structure and ground state.", "A real form can lie above another if it is made at high pressure or temperature. DFT can also misrank two forms, as r²SCAN puts rutile above anatase, and hcp Co above bcc.", "The gap in r²SCAN is typically 20 to 30% too narrow, by our tests."], "structure": {"cell": {"a": 6.814, "c": 12.412}, "sites": [["Y", "8b", 0.1244, 0.3528, 0.385], ["Ge", "8b", 0.0994, 0.1525, 0.8696], ["O", "4a", 0.1959, 0.1959, 0], ["O", "8b", 0.0313, 0.0771, 0.6264], ["O", "8b", 0.0626, 0.6619, 0.3214], ["O", "8b", 0.1431, 0.3152, 0.205]], "relaxed_in": "r²SCAN", "starting_structure": "a measured one from the Crystallography Open Database"}, "values": {"static_permittivity": 10.8, "electronic_permittivity": 3.49, "ionic_permittivity": 7.33, "refractive_index": 1.87, "principal_refractive_indices": [1.859, 1.873, 1.873], "birefringence": 0.014, "reflectance_below_the_gap": 0.092, "electronic_polarisability_Å3_per_formula_unit": 15.6, "static_permittivity_tensor": [[10.3, 0, 0], [0, 10.3, 0], [0, 0, 11.9]], "electronic_permittivity_tensor": [[3.51, 0, 0], [0, 3.51, 0], [0, 0, 3.46]], "born_charges_e": [{"site": "Y", "mean": 3.83, "tensor": [[3.73, 0.23, -0.1], [0.05, 4.04, 0.12], [-0.04, 0.03, 3.73]]}, {"site": "Ge", "mean": 3.43, "tensor": [[3.71, 0.04, 0], [-0.05, 2.98, -0.3], [0.23, -0.04, 3.6]]}, {"site": "O1", "mean": -1.9, "tensor": [[-1.31, -0.08, -0.21], [-0.08, -1.31, 0.21], [-0.21, 0.21, -3.07]]}, {"site": "O2", "mean": -2.06, "tensor": [[-2.69, -0.35, 0.17], [-0.2, -2.08, -0.03], [0.05, -0.06, -1.39]]}, {"site": "O3", "mean": -2.14, "tensor": [[-1.93, 0.3, 0.22], [0.48, -2.54, -0.12], [0.24, -0.15, -1.96]]}, {"site": "O4", "mean": -2.12, "tensor": [[-1.19, 0.04, 0.04], [0.05, -2.72, -0.31], [0.02, -0.31, -2.44]]}], "infrared_active_frequencies_cm-1": [65, 90, 106, 125, 130, 138, 140, 148, 156, 156, 164, 185, 190, 206, 207, 212, 236, 252, 260, 266, 268, 281, 300, 302, 318, 348, 351, 379, 384, 398, 419, 422, 448, 448, 471, 478, 526, 676, 703, 703, 755, 764, 796, 803, 823, 842, 868, 887], "permittivity_that_each_adds": [0.04, 0.2, 0.02, 0.0, 0.17, 0.14, 0.2, 0.17, 0.04, 0.23, 0.01, 0.34, 0.01, 0.91, 0.22, 0.16, 0.28, 0.09, 0.12, 0.51, 0.02, 0.63, 0.33, 0.01, 0.18, 0.06, 0.38, 0.29, 0.0, 0.16, 0.06, 0.01, 0.19, 0.06, 0.06, 0.06, 0.18, 0.44, 0.09, 0.0, 0.08, 0.0, 0.06, 0.01, 0.01, 0.08, 0.03, 0.0], "other_optical_frequencies_cm-1": [66, 77, 79, 106, 129, 131, 139, 144, 151, 165, 173, 191, 191, 212, 214, 215, 217, 237, 243, 257, 268, 268, 288, 289, 303, 306, 324, 357, 360, 375, 383, 428, 437, 443, 444, 474, 501, 518, 531, 668, 675, 699, 740, 777, 787, 821, 825, 840, 874], "highest_polar_longitudinal_frequency_cm-1": 896}, "measured": ["Measured: refractive index 1.84."], "ground_state": {"method": "r²SCAN", "program": "dft", "energy_above_hull_meV_per_atom": 8, "magnetic_order": "none"}, "notes_on_the_results": {"notes": ["Of the 7.33 that the ions add to the mean permittivity, 0.91 comes from the vibration at 206 cm⁻¹ (kinetic energy 86% O) and 0.63 from that at 281 cm⁻¹ (72% O and 20% Y). The lowest vibration that adds 0.1 or more is at 90 cm⁻¹ (39% Ge, 36% Y and 25% O), and adds 0.20. The polar vibrations' mean frequency, weighted by what each adds and taken over inverse squares, is 218 cm⁻¹. That leaves out those under 90 cm⁻¹, which together add only 0.04.", "The lowest optical vibration's kinetic energy is 49% Y, 27% Ge and 23% O, and the highest one's 94% O.", "The remaining notes are on the crystal's structure and ground state.", "The crystal lies 8 meV per atom above another structure of this formula, one from the Materials Project in space group Fd-3m."]}, "run_times": {"this_property": ["r²SCAN DFPT Γ-point phonons, permittivity and Born charges with their ground state (44 atoms, 16 k-points, 16-point k-mesh for the field's response in a reduced basis): 25 min on 16 vCPUs (AMD EPYC)."]}}